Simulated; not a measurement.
{"formula": "SrLa2SnO6", "space_group": "R-3", "property": "band gap under pressure", "method": {"name": "r²SCAN, from cells of slightly less and more volume with the shape and atoms relaxed, at 0 K", "program": "dft", "known_error": "In our tests of r²SCAN on nine mostly stiff crystals without moments, the gap's dE/d ln V was on average 1.0 eV from the measured one and its dE/dP 7 meV per GPa, though a soft crystal's error per GPa can be many times that."}, "notes": ["The slopes leave out spin–orbit coupling, which can change them.", "The remaining notes are on the crystal's structure and ground state.", "The gap in r²SCAN is typically 20 to 30% too narrow, by our tests."], "caution": "Some of these results are doubtful; see the notes after them.", "structure": {"cell": {"a": 6.122, "c": 14.45}, "sites": [["Sr", "3a", 0, 0, 0], ["La", "6c", 0, 0, 0.2721], ["Sn", "3b", 0, 0, 0.5], ["O", "18f", 0.022, 0.2819, 0.5863]], "relaxed_in": "r²SCAN", "starting_structure": "a calculated one from the Alexandria database"}, "values": {"gap_slope_with_pressure_meV_per_GPa": 62.6, "gap_slope_with_log_volume_eV": -6.0, "least_direct_gap_slope_with_log_volume_eV": null, "hydrostatic_bulk_modulus_GPa": 95.8}, "ground_state": {"method": "r²SCAN", "program": "dft", "energy_above_hull_meV_per_atom": 71, "band_gap_eV": 4.41, "band_gap_with_spin_orbit_eV": 4.41, "magnetic_order": "none"}, "notes_on_the_results": {"notes": ["With 2% less and more volume (steps of 0.02 in ln V), and the shape and atoms relaxed, the pressure changes by +2.01 and −1.82 GPa, which is a bulk modulus of 95.8 GPa. Each 1% of volume changes a by 0.25% and c by 0.50%.", "The r²SCAN gap changes by +120 meV when squeezed and by −120 meV when stretched, so dE/d ln V is −6.00 eV and dE/dP is 62.6 meV per GPa.", "The least direct gap changes by +82 meV when squeezed and by −114 meV when stretched. Those make no single slope. The squeezed side alone gives a dE/d ln V of −4.12 eV and the stretched side −5.71, and neither counts as a result."]}, "run_times": {"this_property": ["r²SCAN relaxation in a fixed cell, 5 runs (10 atoms, 7×7×7 k-mesh): from 6 s (1 step) to 18 s (5 steps) on 16 vCPUs, summing to 65 s.", "r²SCAN single point with band energies, 3 runs (10 atoms, 4×4×4 k-mesh, bands at 44 k-points): 10 to 18 s each on 4 vCPUs (Intel Xeon), summing to 38 s.", "Together these used 20 vCPU-minutes."]}}